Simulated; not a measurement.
{"formula": "Zr2AgSn", "space_group": "P4/mmm", "property": "electric field gradients and quadrupole couplings", "method": {"name": "r²SCAN", "program": "dft", "known_error": "In our tests on 74 crystals, 83 quadrupole couplings of various elements lay typically 10% from the measured ones, and within 25% four times in five, though small ones can be far off."}, "notes": ["The gradients are for atoms at rest. Vzz is the tensor's principal value of largest size. A coupling is the size of eQVzz/h, for the isotope's tabulated quadrupole moment Q (Stone, IAEA, INDC(NDS)-0833, 2021).", "Spin–orbit coupling is left out, which can move the gradients at and beside Sn. In our tests it moved some heavy elements' by next to nothing, and Bi's in Bi₂Se₃ by over half."], "caution": "Some of these results are doubtful; see the notes after them.", "values": {"sites": {"Zr": {"Vzz_1e21_V_per_m2": 4.74, "asymmetry": 0.72, "Vzz_axis": "along c", "isotope": "91Zr", "quadrupole_coupling_size_MHz": 20.2, "highest_NQR_line_MHz": 5.59}, "Ag": {"Vzz_1e21_V_per_m2": -6.68, "asymmetry": 0.0}, "Sn": {"Vzz_1e21_V_per_m2": -10.6, "asymmetry": 0.0}}}, "structure": {"cell": {"a": 4.432, "c": 4.269}, "sites": [["Zr", "2e", 0, 0.5, 0.5], ["Ag", "1a", 0, 0, 0], ["Sn", "1c", 0.5, 0.5, 0]], "relaxed_in": "r²SCAN", "starting_structure": "a calculated one from the Alexandria database"}, "ground_state": {"method": "r²SCAN", "program": "dft", "energy_above_hull_meV_per_atom": 126, "magnetic_order": "none"}, "notes_on_the_results": {"notes": ["At Ag and Sn, a coarser mesh of k-points may change the gradient by up to a quarter, or by 0.04 × 10²¹ V/m² where it is small."]}, "run_times": {"this_property": ["r²SCAN single point with electric field gradients (4 atoms, 11,664 k-points): 14 s on 16 vCPUs (AMD EPYC).", "r²SCAN single point with electric field gradients (4 atoms, 4,704 k-points): 23 s on 4 vCPUs (AMD EPYC).", "Together these used 5.3 vCPU-minutes."]}}